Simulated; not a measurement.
{"formula": "ZrPt", "space_group": "Pnma", "property": "optical response and colour of a metal", "method": {"name": "r²SCAN", "program": "dft", "known_error": "In our tests on 21 metals, its reflectance near 633 nm missed the measured one by 4 percentage points in the median, but by 19 to 28 in copper, TiN and AuAl₂, and in an earlier test by 38 in VN."}, "notes": ["The spectrum is that of independent particles, without local fields or spin–orbit coupling. The free electrons' damping isn't calculated, but taken as 0.1 eV. The transitions between bands are smeared by 0.1 eV, and their lifetimes, which would smooth peaks and dips, are left out.", "A reflectance is a flat surface's at normal incidence, and the colour is that of its mirror reflection in daylight. They and ε are means over polarisations. The film is free-standing and has that mean ε, and the sunlight is AM1.5G. The sphere is far smaller than the wavelength, and a value for a range is a mean over photon energy. The dip is the lowest clear local minimum from 390 to 750 nm, and its place is only rough.", "The lowest plasmon is taken as the first energy at which ε₁ rises through zero with an ε₂ under 2, or under 5 if that zero is sharp. The strongest peak of energy loss can lie far higher. Over 8 eV ε₁ often grazes zero, so the plasmon can be many eV wide, and another zero could have counted. Its energy hasn't been tested against measurement."], "structure": {"cell": {"a": 6.444, "b": 4.355, "c": 5.451}, "sites": [["Zr", "4c", 0.1784, 0.25, 0.1432], ["Pt", "4c", 0.0455, 0.25, 0.6615]], "relaxed_in": "r²SCAN", "starting_structure": "a calculated one from the Alexandria database"}, "values": {"unscreened_plasma_energy_of_free_electrons_eV": 3.47, "least_unscreened_plasma_energy_over_polarisations_eV": 3.05, "polarisation_of_plasmon_and_onset": "along a", "lowest_plasmon_eV": 13.73, "interband_onset_eV": null, "reflectance_percent": {"450 nm": 46, "550 nm": 51, "633 nm": 52, "650 nm": 52}, "permittivity_at_633_nm": {"ε1": 3.9, "ε2": 22}, "dip_in_reflectance": {"wavelength_nm": 410, "reflectance_percent": 41}, "interband_ε2": {"0.5 eV": 51, "0.75 eV": 37, "1 eV": 26, "1.25 eV": 24, "1.5 eV": 23, "2 eV": 21, "3 eV": 12, "5 eV": 11}, "colour_CIELAB": {"L*": 76, "a*": -1, "b*": 6, "C*": 6}, "sunlight_absorbed_by_an_opaque_piece_percent": 47, "daylight_through_a_10_nm_film_percent": 24, "width_of_hyperbolic_range_eV": 0.0, "absorption_of_a_small_sphere_in_water_um2_per_um3": {"400 to 700 nm": 14, "700 to 1350 nm": 5.4}, "mean_interband_ε2_from_800_to_2500_nm": 30}, "ground_state": {"method": "r²SCAN", "program": "dft", "energy_above_hull_meV_per_atom": 17, "magnetic_order": "none"}, "notes_on_the_results": {"notes": ["The free electrons' plasma energy is 3.47 eV (3.8 along a, 3.1 along b and 3.5 along c). The plasmon is given for light polarised along a, where the crystal conducts best. That polarisation's ε₁ first rises through zero at 1.13 eV, but with an ε₂ of 26 that is too damped to count as a plasmon. The lowest zero that is sharp, or has little loss, is the plasmon at 13.73 eV.", "Up to 8 eV, the mean ε₂ of the transitions between bands has a local peak of 16 at 4.1 eV. For light polarised along a, the ε₂ of the transitions between bands is already over 1 at 0.3 eV, the lowest energy that is looked at, so no onset is given. A clear window, in which it stays under 1 just above the plasmon, is looked for only where the plasmon lies under 5 eV.", "At 633 nm, depending on the polarisation, it reflects 57% along a, 50% along b and 49% along c, a contrast of 9 points by the unrounded values.", "The absorption of a small sphere of it in water has no strong, clear peak between 0.5 and 5 eV, but rises to 46 μm² per μm³ by 5 eV. The sphere's plasmon needs ε₁ near −3.5 and a small ε₂.", "From 2.04 eV to 2.85 eV, ε₁ is negative for one polarisation and positive for another, and that is the widest of several such stretches. But to count as hyperbolic it has to be larger in size than ε₂ in both, and no such range is 0.05 eV wide. Within that stretch it comes nearest at 2.44 eV, where ε is −6.1 + 16i along a, 6.2 + 14i along b and 3.7 + 14i along c.", "The remaining notes are on the crystal's structure and ground state.", "The crystal lies 17 meV per atom above another structure of this formula, one from the Materials Project in space group Cmcm."]}, "run_times": {"this_property": ["r²SCAN single point with independent-particle optics (8 atoms, 400 k-points, 200-point k-mesh for the optics, 147 bands, k·p interpolation between the k-points): 2.6 min on 4 vCPUs (Intel Xeon)."]}}